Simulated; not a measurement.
{"material": "HfO2 with Y on 6.25% of the cation sites, Gd on 6.25% of the cation sites and compensating vacancies on 3.12% of the O sites, stress-free", "series": ["HfO2 with 2 X on cation sites, 2 Gd on cation sites and 2 anion vacancies, in a cell of 32 formula units, stress-free: the element X changes", "Fluorite oxides with 2 Y on cation sites, 2 Gd on cation sites and 2 anion vacancies, in a cell of 32 formula units, stress-free: the host changes", "HfO2 with n Y on cation sites, n Gd on cation sites and n anion vacancies, in a cell of 32 formula units, stress-free: the number n changes", "HfO2 with 2 Y on cation sites, 2 X on cation sites and 2 anion vacancies, in a cell of 32 formula units, stress-free: the element X changes"], "method": "Plane-wave PAW DFT in our DFT code, with static nuclei, in a neutral periodic cell of 32 formula units, Hf28Y2Gd2O62. Structures were searched with the learned potential PET-MAD, which also proposed the steps, and relaxed on r²SCAN+rVV10's forces at the k-point (¼, ¼, ¼). Values in r²SCAN, PBEsol and LDA are each relaxed again in that functional, on its own lattice, and HSE06's are single points on the r²SCAN+rVV10 structures. Energies, gaps and charges are taken on four k-points that include Γ, after a search for lower electronic states, which also tries spin in the main method, and in the others if the gap is narrow. A gap is between the last filled and the first empty level there, a defect's included. The smooth cutoff is centred at 570 eV, or 510 eV in HSE06. The cell's edges are free and its angles held, but for the monoclinic phase's own. The polar phase's long axis is a, its polar and spacer layers alternate along b, and its polar axis is c. Space groups are those of the pure oxides. Each phase was tested for a plateau by relaxing its atoms further, towards 0.001 eV/Å, and then its cell if they moved, and any fall of over 0.5 meV per formula unit was kept. The cations are in one fixed quasi-random arrangement. The 4f shell of Gd is held in the core. Coordinations are Hoppe's effective ones, with their weighted bond lengths. PET-MAD tried each compensating vacancy or guest anion on each site in turn, separately in each stress-free phase. With several such vacancies that reaches only a few of their arrangements, so a phase's lowest one may lie several to tens of meV per formula unit under the one that is given. The search for the tetragonal phase leans against forms in which Hf and Zr lose their eighth bond, and of two searches for a sevenfold phase, one that keeps it whole is preferred to one that half collapses. Two cells' levels are lined up by the mean electrostatic potential at their O atoms. There is no vibrational, surface or interface energy.", "known_errors": ["The checks against measurements give mean differences, for r²SCAN+rVV10 unless another method is named. Our marks were set beforehand. A value's is in brackets, and changes between compositions or stresses have to be within 50% of their size, with 80% going the right way.", "The polar phase's lattice constants, against measured ones of HfO2 with Ce, Y or Zr and of ZrO2: 0.6% off on 16 values (mark 1%). This met our marks.", "The HSE06 gap, against a film of Hf0.5Zr0.5O2: 6% too high on 1 value (mark 10%). This met our marks.", "The tetragonal phase's energy over the monoclinic's at 0 K, against the heats of that change in hot HfO2 and ZrO2: 28% too high on 2 values (mark 30%); the change is 98% off. This missed our marks.", "Whether the dopants with which one lab found a high remanent polarisation (Y, La, Sr, Ba, Nd, Sm and Er) favour polar over monoclinic HfO2, at 6.25%, more than those with a low one (Al, Ga, In, Mg, Co and Ni): 42 of 42 pairs go the right way. This met our marks. The order within either group wasn't tested.", "Which way HfO2's phases move with more Y, Sr, Ba, Mg or Ce, against experiment: 5 of 6 go the right way. This met our marks. The wrong one is Mg's.", "Other dopants weren't checked, nor the effects of vacancies or strain.", "VASP's r²SCAN+rVV10 differs by 6% on 23 energies (of 36 meV per formula unit on average).", "In undoped crystals, on 33 energies (of 47 meV per formula unit on average), the differences from the RPA are 6% for r²SCAN+rVV10, 33% for r²SCAN, 13% for PBEsol, 35% for LDA and 50% for HSE06.", "A doped cell's stress-free phases are searched twice, the second time harder. So a lower form may remain.", "Another quasi-random arrangement of the dopants changed 84 energies between phases by 24% on average, and 28 meV per formula unit at most."], "doubts": ["Some of these results are doubtful; see the notes after them."], "energy_over_the_polar_phase_meV_per_formula_unit": {"monoclinic (P2₁/c)": {"r²SCAN+rVV10": -19.2, "r²SCAN": -34.5, "PBEsol": -33.1, "LDA": -21.0, "HSE06": -42.8, "methods_agree_on_the_sign": "yes"}, "antipolar orthorhombic (Pbca)": {"r²SCAN+rVV10": -7.2, "r²SCAN": -3.9, "PBEsol": -2.5, "LDA": -3.9, "HSE06": -0.9, "methods_agree_on_the_sign": "too close to tell"}, "tetragonal (P4₂/nmc)": {"r²SCAN+rVV10": -15.2, "r²SCAN": -9.2, "PBEsol": -14.4, "LDA": -26.6, "HSE06": -13.5, "methods_agree_on_the_sign": "yes"}}, "lowest_of_these": {"r²SCAN+rVV10": "monoclinic", "r²SCAN": "monoclinic", "PBEsol": "monoclinic", "LDA": "tetragonal", "HSE06": "monoclinic"}, "r²SCAN+rVV10_over_the_polar_phase_in_two_other_quasi_random_arrangements_searched_once_meV_per_formula_unit": [{"monoclinic": -14.2, "antipolar": -27.9, "tetragonal": -30.7}, {"monoclinic": -24.5, "antipolar": -7.4, "tetragonal": -12.8}], "changes": {"from": "HfO2, stress-free", "the monoclinic (P2₁/c) phase's energy over the polar phase's, in meV per formula unit": {"r²SCAN+rVV10": 25.0, "r²SCAN": 27.2, "PBEsol": 27.7, "LDA": 28.6, "HSE06": 26.5, "methods_agree_on_the_sign": "yes"}, "the antipolar orthorhombic (Pbca) phase's energy over the polar phase's, in meV per formula unit": {"r²SCAN+rVV10": 12.6, "r²SCAN": 12.1, "PBEsol": 14.2, "LDA": 14.7, "HSE06": 12.5, "methods_agree_on_the_sign": "yes"}, "the tetragonal (P4₂/nmc) phase's energy over the polar phase's, in meV per formula unit": {"r²SCAN+rVV10": -96.5, "r²SCAN": -91.9, "PBEsol": -89.7, "LDA": -94.9, "HSE06": -90.7, "methods_agree_on_the_sign": "yes"}, "the polar phase's gap, in eV": {"r²SCAN+rVV10": -0.78, "r²SCAN": -0.72, "PBEsol": -0.61, "LDA": -0.61, "HSE06": -0.8, "methods_agree_on_the_sign": "yes"}, "the polar phase's last filled and first empty levels, in eV": {"HSE06": [0.01, -0.79]}}, "phases": {"polar orthorhombic (Pca2₁)": {"search": "PET-MAD relaxed 171 starts, of which 165 kept this phase, and r²SCAN+rVV10 refined 18.", "r²SCAN+rVV10": {"a_b_c_A": [5.252, 5.06, 5.113], "volume_per_cation_site_A3": 33.97, "by_element": {"Y": {"coordination": 6.8, "bond_A": 2.287, "bader_charge_e": 2.25}, "Hf": {"coordination": 6.5, "bond_A": 2.124, "bader_charge_e": 2.72}, "Gd": {"coordination": 6.8, "bond_A": 2.314, "bader_charge_e": 2.2}, "O": {"coordination": 3.3, "bond_A": 2.137, "bader_charge_e": -1.37}}, "mean_anion_shifts_from_fluorite_A": {"tetragonal_along_a": 0.312, "polar_along_c": 0.246, "antipolar_along_c": 0.245}, "rms_shift_from_the_pure_phase_A": 0.18}, "r²SCAN": {"a_b_c_A": [5.269, 5.072, 5.128]}, "PBEsol": {"a_b_c_A": [5.247, 5.058, 5.109]}, "LDA": {"a_b_c_A": [5.195, 5.019, 5.066]}, "gap_eV": {"r²SCAN+rVV10": 4.2, "r²SCAN": 4.26, "PBEsol": 3.77, "LDA": 3.76, "HSE06": 5.34}, "lowest_sites_found": [{"what": "anion vacancy", "bonded_sites": ["Gd", "Hf", "Hf"], "nearest_dopant_A": 2.0, "nearest_vacancy_A": 5.8}, {"what": "anion vacancy", "bonded_sites": ["Hf", "Hf", "Hf"], "nearest_dopant_A": 3.5, "nearest_vacancy_A": 5.8}]}, "monoclinic (P2₁/c)": {"search": "PET-MAD relaxed 171 starts, of which 170 kept this phase, and r²SCAN+rVV10 refined 18.", "r²SCAN+rVV10": {"a_b_c_A": [5.3, 5.144, 5.204], "angles_deg": [90.0, 90.0, 98.9], "volume_per_cation_site_A3": 35.04, "by_element": {"Y": {"coordination": 6.7, "bond_A": 2.274, "bader_charge_e": 2.24}, "Hf": {"coordination": 6.5, "bond_A": 2.12, "bader_charge_e": 2.71}, "Gd": {"coordination": 6.5, "bond_A": 2.307, "bader_charge_e": 2.2}, "O": {"coordination": 3.4, "bond_A": 2.134, "bader_charge_e": -1.37}}}, "r²SCAN": {"a_b_c_A": [5.326, 5.164, 5.209], "angles_deg": [90.0, 90.0, 99.1]}, "PBEsol": {"a_b_c_A": [5.304, 5.148, 5.199], "angles_deg": [90.0, 90.0, 99.3]}, "LDA": {"a_b_c_A": [5.251, 5.101, 5.16], "angles_deg": [90.0, 90.0, 99.2]}, "gap_eV": {"r²SCAN+rVV10": 4.19, "r²SCAN": 4.24, "PBEsol": 3.71, "LDA": 3.67, "HSE06": 5.3}, "last_filled_and_first_empty_levels'_shifts_from_the_polar_phase_eV": {"HSE06": [-0.01, -0.05]}, "lowest_sites_found": [{"what": "anion vacancy", "bonded_sites": ["Gd", "Hf", "Hf"], "nearest_dopant_A": 2.1, "nearest_vacancy_A": 5.5}, {"what": "anion vacancy", "bonded_sites": ["Hf", "Hf", "Hf"], "nearest_dopant_A": 3.6, "nearest_vacancy_A": 5.5}]}, "antipolar orthorhombic (Pbca)": {"search": "PET-MAD relaxed 179 starts, of which 179 kept this phase, and r²SCAN+rVV10 refined 18.", "r²SCAN+rVV10": {"a_b_c_A": [5.222, 5.056, 5.112], "volume_per_cation_site_A3": 33.74, "by_element": {"Y": {"coordination": 6.7, "bond_A": 2.268, "bader_charge_e": 2.25}, "Hf": {"coordination": 6.5, "bond_A": 2.123, "bader_charge_e": 2.72}, "Gd": {"coordination": 7.1, "bond_A": 2.352, "bader_charge_e": 2.22}, "O": {"coordination": 3.3, "bond_A": 2.137, "bader_charge_e": -1.37}}}, "r²SCAN": {"a_b_c_A": [5.234, 5.07, 5.127]}, "PBEsol": {"a_b_c_A": [5.217, 5.055, 5.109]}, "LDA": {"a_b_c_A": [5.162, 5.018, 5.065]}, "gap_eV": {"r²SCAN+rVV10": 4.56, "r²SCAN": 4.59, "PBEsol": 4.03, "LDA": 4.0, "HSE06": 5.69}, "last_filled_and_first_empty_levels'_shifts_from_the_polar_phase_eV": {"HSE06": [-0.05, 0.31]}, "lowest_sites_found": [{"what": "anion vacancy", "bonded_sites": ["Hf", "Hf", "Hf"], "nearest_dopant_A": 4.2, "nearest_vacancy_A": 2.9}, {"what": "anion vacancy", "bonded_sites": ["Hf", "Hf", "Hf", "Hf"], "nearest_dopant_A": 4.5, "nearest_vacancy_A": 2.9}]}, "tetragonal (P4₂/nmc)": {"search": "PET-MAD relaxed 171 starts, of which 171 kept this phase, and r²SCAN+rVV10 refined 18.", "r²SCAN+rVV10": {"a_b_c_A": [5.111, 5.11, 5.128], "volume_per_cation_site_A3": 33.48, "by_element": {"Y": {"coordination": 7.5, "bond_A": 2.308, "bader_charge_e": 2.26}, "Hf": {"coordination": 6.7, "bond_A": 2.135, "bader_charge_e": 2.73}, "Gd": {"coordination": 7.9, "bond_A": 2.381, "bader_charge_e": 2.23}, "O": {"coordination": 3.4, "bond_A": 2.153, "bader_charge_e": -1.38}}, "rms_shift_from_the_pure_phase_A": 0.27, "share_of_Hf_and_Zr_with_eight_bonds_of_those_that_vacancies_allow": 0.62}, "r²SCAN": {"a_b_c_A": [5.125, 5.127, 5.143]}, "PBEsol": {"a_b_c_A": [5.106, 5.103, 5.128]}, "LDA": {"a_b_c_A": [5.062, 5.058, 5.078]}, "gap_eV": {"r²SCAN+rVV10": 4.87, "r²SCAN": 4.85, "PBEsol": 4.33, "LDA": 4.32, "HSE06": 6.05}, "last_filled_and_first_empty_levels'_shifts_from_the_polar_phase_eV": {"HSE06": [0.0, 0.71]}, "lowest_sites_found": [{"what": "anion vacancy", "bonded_sites": ["Hf", "Hf", "Hf", "Hf"], "nearest_dopant_A": 4.2, "nearest_vacancy_A": 6.3}, {"what": "anion vacancy", "bonded_sites": ["Hf", "Hf", "Hf", "Hf"], "nearest_dopant_A": 4.2, "nearest_vacancy_A": 6.3}]}, "non-polar orthorhombic (Pbcn)": {"search": "PET-MAD relaxed 395 starts, of which 142 kept this phase, and r²SCAN+rVV10 refined 18.", "not_found": "In r²SCAN+rVV10 it relaxed to a structure nearer to the tetragonal phase. It ended 0.34 Å rms from the pure tetragonal phase, with 4 atoms over 0.7 Å from its sites, and 18% of the way to the polar phase. That end lies at +16.0 meV per formula unit from the polar phase."}}, "r²SCAN+rVV10_structure_of_the_polar_phase": {"cell_A": [[10.504, 0.0, 0.0], [0.0, 10.119, 0.0], [0.0, 0.0, 10.226]], "fractional_positions": {"Y": "0.0145 0.0032 0.0001; 0.5037 0.5123 0.4998", "Hf": "0.0163 0.0098 0.4943; 0.9840 0.2427 0.2459; 0.9812 0.2421 0.7513; 0.0191 0.5070 0.0024; 0.0082 0.5057 0.5068; 0.9826 0.7411 0.2488; 0.9795 0.7389 0.7501; 0.2347 0.0102 0.2504; 0.2345 0.0077 0.7405; 0.2594 0.2290 0.9814; 0.2647 0.2425 0.5008; 0.2310 0.5085 0.7519; 0.2650 0.7397 0.0014; 0.2408 0.7458 0.5154; 0.5190 0.0079 0.0010; 0.5246 0.0253 0.5155; 0.5030 0.2341 0.2542; 0.4873 0.2475 0.7574; 0.5175 0.5059 0.9932; 0.4915 0.7389 0.2317; 0.7392 0.0046 0.2498; 0.7385 0.0092 0.7515; 0.7679 0.2423 0.0010; 0.7717 0.2456 0.4968; 0.7313 0.5085 0.2493; 0.7333 0.5091 0.7473; 0.7688 0.7351 0.9940; 0.7621 0.7402 0.4962", "Gd": "0.2388 0.5145 0.2685; 0.4865 0.7454 0.7513", "O": "0.1424 0.1493 0.1233; 0.1202 0.1513 0.3721; 0.1337 0.1414 0.6189; 0.1235 0.1456 0.8625; 0.0750 0.4029 0.1770; 0.1764 0.4139 0.4590; 0.0621 0.4100 0.6899; 0.1860 0.4059 0.9362; 0.1281 0.6540 0.1255; 0.1038 0.6461 0.3848; 0.1213 0.6413 0.6324; 0.1151 0.6390 0.8769; 0.0710 0.9096 0.1910; 0.1838 0.9140 0.4226; 0.0760 0.8980 0.6627; 0.1892 0.8957 0.9045; 0.3853 0.1378 0.1259; 0.3784 0.0927 0.3789; 0.3888 0.1256 0.6252; 0.3684 0.0958 0.8720; 0.3945 0.3538 0.3733; 0.3193 0.3452 0.6760; 0.4272 0.3372 0.9324; 0.3897 0.6034 0.1254; 0.3694 0.6756 0.3822; 0.3576 0.6107 0.6269; 0.3625 0.6001 0.8821; 0.3228 0.8505 0.1769; 0.3366 0.8735 0.6339; 0.4343 0.8390 0.9492; 0.6408 0.1389 0.1265; 0.6243 0.1436 0.3786; 0.6373 0.1546 0.6240; 0.6158 0.1431 0.8768; 0.5606 0.4030 0.1687; 0.6740 0.3976 0.4151; 0.5663 0.4117 0.6886; 0.6816 0.4028 0.9254; 0.6339 0.6398 0.1198; 0.6165 0.6488 0.3636; 0.6382 0.6419 0.6189; 0.6266 0.6365 0.8773; 0.5674 0.9150 0.1807; 0.6603 0.9012 0.4256; 0.5752 0.9277 0.6781; 0.6810 0.9069 0.9272; 0.8813 0.1100 0.1309; 0.8676 0.1043 0.3766; 0.8870 0.1047 0.6245; 0.8622 0.1133 0.8724; 0.8182 0.3444 0.1774; 0.9325 0.3413 0.4237; 0.8196 0.3440 0.6709; 0.9357 0.3377 0.9316; 0.8828 0.6044 0.1242; 0.8606 0.6035 0.3748; 0.8790 0.6080 0.6249; 0.8693 0.5962 0.8733; 0.8180 0.8408 0.1723; 0.9238 0.8456 0.4237; 0.8178 0.8430 0.6743; 0.9256 0.8312 0.9186"}}, "notes_on_the_results": {"doubts": ["The cell that is listed as tetragonal is so only on average. It has distorted with the cell's own period, and only 62% of the Hf and Zr that could have eight bonds keep them. An undistorted tetragonal phase would lie higher."]}, "run_times": ["one phase's search with PET-MAD, and its r²SCAN+rVV10 relaxations in our DFT code, 20 runs (94 atoms): 925 to 15,534 s each on 8 vCPUs (AMD EPYC, Intel Xeon).", "tighter r²SCAN+rVV10 relaxations of the phases in our DFT code, 12 runs (94 atoms): 57 to 772 s each on 8 vCPUs (AMD EPYC, Intel Xeon).", "r²SCAN+rVV10 single points in our DFT code, with a search for lower electronic states and Bader charges (94 atoms): 2,792 s on 8 vCPUs (Intel Xeon).", "the phases, bands and saddle relaxed again in r²SCAN, in our DFT code, with steps from PET-MAD (94 atoms): 2,748 s on 8 vCPUs (AMD EPYC).", "tighter r²SCAN relaxations of the phases in our DFT code (94 atoms): 287 s on 8 vCPUs (AMD EPYC).", "r²SCAN single points in our DFT code, with a search for lower electronic states (94 atoms): 1,011 s on 8 vCPUs (AMD EPYC 9755).", "the phases, bands and saddle relaxed again in PBEsol, in our DFT code, with steps from PET-MAD (94 atoms): 1,973 s on 8 vCPUs (AMD EPYC).", "tighter PBEsol relaxations of the phases in our DFT code (94 atoms): 386 s on 8 vCPUs (Intel Xeon).", "PBEsol single points in our DFT code, with a search for lower electronic states (94 atoms): 926 s on 8 vCPUs (Intel Xeon).", "the phases, bands and saddle relaxed again in LDA, in our DFT code, with steps from PET-MAD (94 atoms): 2,127 s on 8 vCPUs (AMD EPYC).", "tighter LDA relaxations of the phases in our DFT code (94 atoms): 314 s on 8 vCPUs (Intel Xeon).", "LDA single points in our DFT code, with a search for lower electronic states (94 atoms): 1,723 s on 8 vCPUs (Intel Xeon).", "HSE06 single points in our DFT code, with a search for lower electronic states, 2 runs (94 atoms): 16 to 77 s each on one H100.", "r²SCAN+rVV10 single points in our DFT code, with a search for lower electronic states, 2 runs (94 atoms): 312 to 419 s each on 8 vCPUs (Intel Xeon)."]}